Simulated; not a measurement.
{"formula": "BaSb", "space_group": "P-6m2", "property": "effective masses", "method": {"name": "r²SCAN+rVV10 without spin–orbit coupling or phonons, as the bare bands' conductivity masses, averaged over each edge's carriers at 300 K", "program": "The DFT code and BoltzTraP2 26.3.1", "known_error": "In our tests against HSE06 with spin–orbit coupling, r²SCAN's mean masses were 8% off for the electrons of 12 semiconductors and 13% off for the holes of nine, which were mostly too light."}, "notes": ["A carrier's mass is the harmonic mean over directions.", "The distance to the next band is the least at one k-point, among the states within 0.1 eV of the edge.", "Spin–orbit coupling on its heavy atoms can change the masses markedly.", "Spin–orbit coupling splits a degenerate valence top, and can make the holes' density-of-states mass lighter.", "The remaining notes are on the crystal's structure and ground state.", "With spin–orbit coupling a gap in r²SCAN+rVV10 is usually too narrow, so it needn't be nearer the real one than the gap without."], "caution": "The crystal's structure or ground state is in some doubt; see the notes after the results.", "values": {"electron_mass_mₑ": 0.14, "electron_masses_by_direction_mₑ": {"in the ab plane": 1.2, "along c": 0.052}, "electron_density_of_states_mass_mₑ": 0.38, "effective_density_of_conduction_states_at_300_K_per_cm3": 5.8e+18, "conduction_bottom_at": "A", "distance_to_the_next_conduction_band_eV": 2.22, "hole_mass_mₑ": 0.76, "hole_masses_by_direction_mₑ": {"in the ab plane": 1.2, "along c": 0.44}, "hole_density_of_states_mass_mₑ": 1.2, "effective_density_of_valence_states_at_300_K_per_cm3": 3.5e+19, "valence_top_at": "Γ", "distance_to_the_next_valence_band_eV": 0.0}, "structure": {"cell": {"a": 5.434, "c": 6.685}, "sites": [["Ba", "1a", 0, 0, 0], ["Ba", "1d", "1/3", "2/3", 0.5], ["Sb", "2i", "2/3", "1/3", 0.2238]], "relaxed_in": "r²SCAN+rVV10", "starting_structure": "a calculated one from the Alexandria database"}, "ground_state": {"method": "r²SCAN+rVV10", "program": "dft", "energy_above_hull_meV_per_atom": 24, "magnetic_order": "none"}, "notes_on_the_results": {"notes": ["Two bands meet at the valence top, to within 5 meV.", "The remaining notes are on the crystal's structure and ground state.", "Another structure of this formula, one from OQMD in space group P-62m, lies 22 meV per atom below the crystal.", "In r²SCAN+rVV10, a gap as narrow as this crystal's is often half the real one, or less."]}, "run_times": {"this_property": ["r²SCAN+rVV10 single point with band energies, 2 runs (4 atoms, 180 k-points): 13 s (bands at 40 k-points) and 16 s (bands at 144 k-points) on 4 vCPUs (AMD EPYC).", "r²SCAN+rVV10 single point with band energies, 4 runs (4 atoms, 180 k-points): from 6 s (bands at 242 k-points) to 9 s (bands at 320 k-points) on 16 vCPUs (AMD EPYC), summing to 30 s.", "BoltzTraP2, band interpolation and Boltzmann transport (4 atoms, 3 bands, 624 irreducible k-points): 25 s on 4 vCPUs (AMD EPYC).", "Together these used 12 vCPU-minutes."]}}